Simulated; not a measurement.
{"formula": "CsSrCl3", "space_group": "P4/mbm", "property": "Seebeck coefficient against doping and temperature", "of": {"carriers": "holes"}, "method": {"name": "Boltzmann equation at a constant relaxation time, on r²SCAN's bands with spin–orbit coupling and without rVV10", "program": "The DFT code and BoltzTraP2 26.3.1", "known_error": "In our only tests with gaps over 1 eV in r²SCAN, on three oxides and TiCoSb, whose gaps reach 2.2 eV, it fell short of all 14 measured coefficients, typically by a third."}, "notes": ["BoltzTraP2 interpolated the bands from 46 k-points that symmetry leaves distinct, and misses further points near the edges by about 4 meV.", "Each mass is that of one parabolic band with as many holes and the same conductivity or Seebeck coefficient.", "The values without an axis are for grains of all orientations side by side.", "While one sign of carrier conducts, the coefficient depends on how the relaxation time changes with energy, and not on its length. The second set of values has scattering in proportion to the density of states, which in doped crystals missed measurements by more, nearly always falling short, and sometimes had the wrong sign.", "Doping only moves the Fermi level in the static crystal's bands, which is crude at 10²¹ per cm³. Phonon drag and polarons are left out, and whether the crystal can be so doped or so heated isn't calculated.", "The remaining notes are on the crystal's structure and ground state.", "The gap of a halide in r²SCAN+rVV10 is typically 25 to 35% too narrow, by our tests."], "caution": "Some of these results are doubtful; see the notes after them.", "structure": {"cell": {"a": 7.775, "c": 5.727}, "sites": [["Cs", "2c", 0, 0.5, 0.5], ["Sr", "2a", 0, 0, 0], ["Cl", "2b", 0, 0, 0.5], ["Cl", "4g", 0.1861, 0.6861, 0]], "relaxed_in": "r²SCAN+rVV10", "starting_structure": "a calculated one from the Materials Cloud three-dimensional crystals database, as copied in the data set Massive Atomic Diversity"}, "values": {"net_doping_per_cm3": [1e+18, 1e+19, 1e+20, 1e+21], "seebeck_coefficient_microvolt_per_K": {"300 K": [715, 517, 324, 157], "600 K": [830, 632, 434, 243], "900 K": [878, 679, 481, 285]}, "seebeck_coefficient_with_scattering_by_density_of_states_microvolt_per_K": {"300 K": [602, 404, 211, 51], "600 K": [739, 541, 344, 160], "900 K": [813, 615, 417, 227]}, "seebeck_coefficient_by_axis_microvolt_per_K": {"a": {"300 K": [737, 539, 345, 173], "600 K": [844, 646, 448, 255], "900 K": [886, 687, 489, 292]}, "c": {"300 K": [691, 493, 300, 136], "600 K": [810, 612, 415, 225], "900 K": [864, 665, 467, 272]}}, "conductivity_over_relaxation_time_1e18_per_ohm_m_s": {"300 K": [0.0062, 0.062, 0.6, 4.6], "600 K": [0.0033, 0.033, 0.32, 3.0], "900 K": [0.0024, 0.024, 0.24, 2.3]}, "conductivity_over_relaxation_time_by_axis_1e18_per_ohm_m_s": {"a": {"300 K": [0.0048, 0.048, 0.47, 3.9], "600 K": [0.0029, 0.029, 0.29, 2.7], "900 K": [0.0023, 0.023, 0.23, 2.2]}, "c": {"300 K": [0.009, 0.09, 0.85, 5.9], "600 K": [0.0039, 0.039, 0.39, 3.4], "900 K": [0.0027, 0.027, 0.27, 2.5]}}, "fermi_level_below_the_valence_band_top_eV": {"300 K": [-0.15, -0.09, -0.03, 0.04], "600 K": [-0.38, -0.26, -0.14, -0.02], "900 K": [-0.63, -0.45, -0.27, -0.09]}, "conductivity_mass_in_electron_masses": {"300 K": [4.5, 4.5, 4.7, 6.2], "600 K": [8.6, 8.6, 8.7, 9.5], "900 K": [12, 12, 12, 12]}, "seebeck_mass_in_electron_masses": {"300 K": [5.6, 5.6, 5.7, 6.5], "600 K": [6.8, 6.8, 6.8, 6.9], "900 K": [6.5, 6.5, 6.5, 6.5]}, "highest_power_factor_over_relaxation_time_1e10_W_per_m_K2_s": {"300 K": 11, "600 K": 18, "900 K": 19}, "doping_at_that_power_factor_per_cm3": {"300 K": 1e+21, "600 K": 1e+21, "900 K": 1e+21}, "seebeck_coefficient_at_that_power_factor_microvolt_per_K": {"300 K": 159, "600 K": 243, "900 K": 285}, "gap_of_these_bands_eV": 5.99}, "ground_state": {"method": "r²SCAN+rVV10", "program": "dft", "energy_above_hull_meV_per_atom": 21, "magnetic_order": "none"}, "notes_on_the_results": {"notes": ["The bands have a gap of 5.99 eV, against a gap of 6.01 eV without spin–orbit coupling. Without spin–orbit coupling the ground state has a narrower gap, of 5.89 eV, but these bands' own was kept.", "Within 0.3 eV of their top, the valence bands have maxima at Z (one valley), at Γ (one valley, 0.03 eV lower), at Z (one valley, 0.04 eV lower), at Γ (one valley, 0.06 eV lower) and further off at other points. Valleys with a barrier of under 15 meV between them count as one.", "The highest power factor is sought among the dopings of 10¹⁷ to 10²¹ per cm³ that give the coefficient the carriers' own sign, and leave the Fermi level within 0.5 eV of the gap. At 600 and 900 K it is still rising at one of those limits."]}, "run_times": {"this_property": ["r²SCAN single point, 2 runs (10 atoms): 7 s (36 k-points) and 12 s (175 k-points) on 4 vCPUs (AMD EPYC).", "r²SCAN single point with band energies, 2 runs (10 atoms, 36 k-points): 9 s (bands at 6 k-points) and 14 s (bands at 39 k-points) on 4 vCPUs (AMD EPYC).", "r²SCAN+SOC single point with band energies, 3 runs (10 atoms, 36 k-points): from 9 s (bands at 5 k-points) to 20 s (bands at 49 k-points) on 16 vCPUs (Intel Xeon), summing to 49 s.", "BoltzTraP2, band interpolation and Boltzmann transport (10 atoms, 22 bands, 46 irreducible k-points): 7 s on 4 vCPUs (AMD EPYC).", "BoltzTraP2, band interpolation and search for valleys (10 atoms, 22 bands, 46 irreducible k-points): 3 s on 4 vCPUs (AMD EPYC).", "Together these used 17 vCPU-minutes."]}}